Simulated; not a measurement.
{"formula": "EuMnNH2", "space_group": "P4/mmm", "property": "relaxed structure and formation energy", "method": {"name": "r²SCAN", "program": "dft", "known_error": "On magnetic metals in our tests, it missed measured formation enthalpies by 0.08 eV per atom and volumes by 2% on average. Its competing phases and elements may have used any of our builds. Put on one zero, their energies agreed within 0.13 meV per atom in nine of ten, but about one magnetic run in fifty ended in another state."}, "notes": ["A learned potential took the relaxation's first steps, and DFT finished it. No distortion of lower symmetry was looked for, except any that an order of spins or orbitals brings, so the crystal may be unstable against one.", "The hull is built from a list of measured and predicted phases of these elements, in the same method. Most of those were relaxed by a learned potential and then loosely by DFT, which in a few left the potential's cell as it was.", "In our tests the cohesive energies of 22 transition metals missed by 0.4 eV per atom on average, and a compound carries its elements' errors in proportion.", "The states at the Fermi level are averaged over about 0.1 eV.", "The formation energy leaves out zero-point energy, which matters with so much hydrogen.", "Our list of phases has no other structure of this formula, so none was compared.", "r²SCAN can make the volume of a compound of divalent Eu 5% too small.", "r²SCAN can give a metal moments that are too large, or that the real one lacks, and can choose the wrong order."], "caution": "Some of these results are doubtful; see the notes after them.", "values": {"formation_energy_eV_per_atom": -0.698, "energy_above_hull_meV_per_atom": 0, "cohesive_energy_eV_per_atom": 3.67, "band_gap_eV": 0.0, "states_at_fermi_level_per_eV_per_atom": 0.44, "unenhanced_sommerfeld_coefficient_mJ_per_K2_per_mol_of_atoms": 1.03, "density_g_per_cm3": 7.25, "volume_Å3_per_atom": 10.21, "magnetic_order": "antiferromagnetic", "kind_of_order_is_decided_in_this_method": true, "net_moment_μB_per_formula_unit": 0.0, "dimensions_of_bonding": 3, "is_polar": false, "nearest_neighbours_Å": {"Mn–H": 1.82, "Mn–N": 1.92, "Eu–N": 2.58}, "neighbours": {"Eu": "4 N at 2.58 Å, 8 H at 2.65 Å, 8 Mn at 3.21 Å and 4 Eu at 3.65 Å [EuN₄H₈ cuboctahedron]", "Mn": "4 H at 1.82 Å, 2 N at 1.92 Å (N–Mn–N 180°) and 8 Eu at 3.21 Å [MnH₄N₂ octahedron]", "N": "2 Mn at 1.92 Å (180° apart) and 4 Eu at 2.58 Å", "H": "2 Mn at 1.82 Å (180° apart) and 4 Eu at 2.65 Å"}, "shortest_distances_of_other_pairs_Å": {"Mn–Mn": 3.65}, "lowest_mixture_of_other_formulas": [{"formula": "EuH2", "space_group": "Pnma", "share_of_atoms": 0.474, "formation_energy_eV_per_atom": -0.683, "structure_is_from": "the Materials Project"}, {"formula": "Mn3N2", "space_group": "I4/mmm", "share_of_atoms": 0.316, "formation_energy_eV_per_atom": -0.585, "structure_is_from": "the Materials Project"}, {"formula": "Eu(NH2)2", "space_group": "I4_1/amd", "share_of_atoms": 0.147, "formation_energy_eV_per_atom": -0.618, "structure_is_by_analogy": true}, {"formula": "Eu2MnN3", "space_group": "P-1", "share_of_atoms": 0.063, "formation_energy_eV_per_atom": -1.059, "structure_is_by_analogy": true}], "energy_above_that_mixture_meV_per_atom": -32}, "structure": {"cell": {"a": 3.649, "c": 3.833}, "sites": [["Eu", "1a", 0, 0, 0], ["Mn", "1d", 0.5, 0.5, 0.5], ["N", "1c", 0.5, 0.5, 0], ["H", "2e", 0, 0.5, 0.5]], "relaxed_in": "r²SCAN", "before_relaxation": {"source": "a calculated one, made by putting other elements into a structure from the Materials Project or the Crystallography Open Database and relaxing it with the learned potential PET-OMat", "space_group": "P4/mmm", "cell": {"a": 3.654, "c": 3.691}, "sites": [["Eu", "1a", 0, 0, 0], ["Mn", "1d", 0.5, 0.5, 0.5], ["N", "1c", 0.5, 0.5, 0], ["H", "2e", 0, 0.5, 0.5]]}}, "notes_on_the_results": {"notes": ["Through its 4 N and 8 H, Eu shares faces with 6 Eu and 8 Mn, and corners with 12 Eu. Through its 2 N and 4 H, Mn shares faces with 8 Eu, and corners with 6 Mn (Mn–H/N–Mn 180°).", "The formation energy is relative to distorted bcc Eu (antiferromagnetic in r²SCAN), antiferromagnetic δ-Mn (lower in r²SCAN than its usual form), N₂ molecules and H₂ molecules.", "In its magnetic order, a distortion shifts atoms by up to 0.01 Å, which is averaged out in the structure that is given.", "It has no gap, as the valence and conduction bands overlap, by at least 0.30 eV. r²SCAN puts europium's filled 4f states too high, which often closes a gap. In that functional the crystal's electrons nearly fill whole bands, so the real one may well be a semiconductor."]}, "run_times": {"relaxation_and_ground_state": ["r²SCAN single point, 13 runs (spin-polarised): from 6 s (5 atoms, 200 k-points) to 35 s (20 atoms, 150 k-points, light settings) on 4 vCPUs (Intel Xeon), summing to 2.7 min.", "r²SCAN single point, 6 runs (spin-polarised): from 4 s (10 atoms, 384 k-points, light settings) to 30 s (20 atoms, 490 k-points) on 16 vCPUs, summing to 81 s.", "r²SCAN relaxation, 2 runs (5 atoms, 700 k-points, spin-polarised): 12 s (2 steps) and 19 s (10 steps) on 4 vCPUs (Intel Xeon).", "r²SCAN relaxation, 4 runs (spin-polarised): from 14 s to 21 s (both of those: 20 atoms, 192 k-points, 6 steps) on 16 vCPUs (Intel Xeon), summing to 70 s.", "r²SCAN single point (5 atoms, 588 k-points, spin-polarised, light settings): 9 s on 4 vCPUs (Intel Xeon).", "r²SCAN single point with band energies (20 atoms, 490 k-points, bands at 123 k-points, spin-polarised): 81 s on 16 vCPUs (Intel Xeon).", "Together these used 75 vCPU-minutes."]}}